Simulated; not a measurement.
{"formula": "CuZn6Ga", "space_group": "P4/mmm", "property": "plasma frequency and Fermi velocity", "method": {"name": "r²SCAN", "program": "The DFT code and BoltzTraP2 26.3.1", "known_error": "In our tests on 28 metals, its plasma frequencies missed the measured ones by 13% in the median and were mostly too high, most of all in the magnets Fe and FeSn, at 1.7 and 2.6 times the measured."}, "notes": ["BoltzTraP2 interpolated the bands from 440 irreducible k-points. The sums over the Fermi surface are at 300 K, without spin–orbit coupling. The plasma frequency is Drude's, unscreened. All electrons are taken to have one mean free path λ, which isn't calculated. Correlations that make electrons heavier are left out."], "values": {"plasma_frequency_eV": 9.6, "rms_fermi_velocity_1e5_m_per_s": 13.1, "resistivity_times_mean_free_path_1e-16_ohm_m2": 7.39, "lowest_plasma_frequency_eV": 9.05, "highest_plasma_frequency_eV": 9.85, "resistivity_times_mean_free_path_along_best_axis_1e-16_ohm_m2": 7.02, "resistivity_times_mean_free_path_along_worst_axis_1e-16_ohm_m2": 8.23}, "structure": {"cell": {"a": 3.823, "c": 7.74}, "sites": [["Cu", "1a", 0, 0, 0], ["Zn", "1c", 0.5, 0.5, 0], ["Zn", "1d", 0.5, 0.5, 0.5], ["Zn", "4i", 0, 0.5, 0.2382], ["Ga", "1b", 0, 0, 0.5]], "relaxed_in": "r²SCAN", "starting_structure": "a calculated one from the Alexandria database"}, "ground_state": {"method": "r²SCAN", "program": "dft", "energy_above_hull_meV_per_atom": 74, "magnetic_order": "none"}, "notes_on_the_results": {"notes": ["The plasma frequency is 9.85 eV in the ab plane and 9.05 along c, with a root mean square of 9.60. On their own k-mesh, these sums have 0.29 states per eV and atom at the Fermi level.", "The resistivity times λ is 7.02 × 10⁻¹⁶ Ω m² in the ab plane and 8.23 along c, with a harmonic mean of 7.39."]}, "run_times": {"this_property": ["r²SCAN single point with band energies, 2 runs (8 atoms, 384 k-points): 20 s (bands at 175 k-points) and 27 s (bands at 75 k-points) on 4 vCPUs (Intel Xeon).", "r²SCAN single point with band energies, 3 runs (8 atoms, 384 k-points): from 9 s to 13 s (both of those: bands at 320 k-points) on 16 vCPUs (Intel Xeon), summing to 34 s.", "BoltzTraP2, band interpolation and Boltzmann transport, 3 runs (8 atoms, 6 bands): from 14 s (75 irreducible k-points) to 21 s (440 irreducible k-points) on 4 vCPUs (AMD EPYC), summing to 55 s.", "Together these used 16 vCPU-minutes."]}}